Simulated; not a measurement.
{"formula": "Cu3Ni(OH)6Cl2", "space_group": "R-3m", "property": "phonon spectrum", "method": {"name": "harmonic phonons by finite displacements in r²SCAN+U", "program": "The DFT code for the forces and phonopy 4.13 for the interpolation, with our own scripts for the force constants and sums", "known_error": "In our tests of r²SCAN on magnetic insulators, mostly with a U, the highest optical frequency at Γ, without any longitudinal shift, was typically 1% from the measured one and at worst 35% (17 crystals), and the entropy, which lacks the spins' part, up to 22% too low (4)."}, "notes": ["The force constants are from frozen waves at 6 distinct wavevectors, on a superlattice that is at least 12 Å across.", "Its magnetic state has less symmetry than its space group, as has any distortion that comes with it, which can split modes, and where it makes two kinds of one named point, the softer is listed.", "The LO–TO splitting is from Born charges and ε∞ found by perturbation theory with PBEsol+U, on the crystal as relaxed in PBEsol+U, with a U of 7 eV on Cu and 6.2 eV on Ni, so the longitudinal modes and the highest frequency are less sure than the rest.", "The optical frequencies at Γ are without the shift of the longitudinal modes.", "The sums over the modes are given whether or not the crystal survives to each temperature, and leave out anharmonicity, thermal expansion and the spins' part.", "An instability between the calculated wavevectors could be missed, as could a weak one to a uniform strain.", "The Debye temperature is that of a Debye spectrum with the same mean frequency, and can lie far from the usual one, which rests on the sound waves.", "The dispersion's lines are in the reciprocal axes of the conventional cell, and run from Γ up to the wave that doubles the primitive cell. A point with * is interpolated, which is least sure for the lowest branches, and can make a real mode imaginary. At ζ = 0 the longitudinal modes have their shift for that direction. The moments make some equivalent directions unlike. Each line is only one of those, and its indices don't say which.", "Wavevectors q are in the reciprocal axes of the conventional cell.", "The remaining notes are on the crystal's structure and ground state.", "r²SCAN+U can choose the wrong magnetic order, or give one to a crystal that really has none."], "caution": "The crystal's structure or ground state is in some doubt; see the notes after the results.", "values": {"has_imaginary_modes": false, "highest_frequency_cm-1": 3526, "optical_frequencies_at_gamma_cm-1": [106, 106, 113, 114, 122, 123, 124, 143, 155, 179, 190, 190, 226, 227, 284, 284, 288, 315, 356, 361, 371, 372, 397, 403, 441, 462, 464, 468, 469, 490, 492, 508, 510, 765, 766, 799, 817, 820, 918, 918, 958, 979, 982, 989, 990, 3436, 3437, 3440, 3440, 3481, 3490], "highest_longitudinal_frequency_at_gamma_cm-1": 3526, "frequencies_at_zone_boundary_cm-1": {"q = (1/2, 0, 1/2)": [47, 56, 87, 103, 106, 122, 133, 135, 139, 153, 153, 162, 166, 173, 188, 194, 223, 284, 291, 298, 332, 345, 360, 378, 382, 388, 416, 437, 444, 471, 474, 477, 486, 491, 503, 504, 780, 786, 790, 804, 838, 899, 933, 952, 965, 984, 992, 997, 3437, 3438, 3440, 3460, 3490, 3498], "q = (0, 0, 3/2)": [76, 76, 115, 122, 122, 136, 136, 145, 146, 148, 163, 163, 174, 190, 195, 196, 211, 246, 306, 312, 314, 336, 337, 375, 401, 402, 430, 444, 445, 448, 458, 461, 484, 486, 490, 508, 788, 788, 809, 812, 833, 919, 933, 944, 971, 972, 988, 993, 3439, 3440, 3443, 3444, 3498, 3526], "q = (0, 1/2, 1)": [79, 87, 95, 111, 121, 125, 130, 137, 138, 146, 158, 169, 172, 174, 177, 182, 234, 264, 303, 320, 325, 332, 358, 369, 376, 398, 424, 427, 455, 462, 471, 474, 475, 485, 500, 505, 767, 799, 811, 823, 825, 895, 935, 948, 977, 982, 983, 994, 3439, 3442, 3445, 3447, 3498, 3499]}, "dispersion_cm-1": {"(ζ, 0, 0)": {"ζ = 0": [0, 0, 0, 106, 106, 114, 122, 123, 124, 130, 143, 155, 179, 190, 194, 227, 228, 284, 284, 288, 315, 357, 367, 371, 372, 397, 403, 441, 462, 465, 469, 485, 490, 507, 509, 510, 765, 765, 799, 817, 820, 918, 919, 958, 980, 983, 989, 994, 3437, 3439, 3440, 3479, 3481, 3491], "ζ = 3/4*": [64, 84, 100, 104, 116, 128, 135, 139, 139, 143, 162, 163, 166, 179, 187, 210, 213, 267, 301, 304, 320, 340, 349, 375, 390, 395, 431, 433, 444, 465, 466, 472, 482, 486, 497, 507, 776, 787, 807, 819, 829, 907, 931, 949, 969, 978, 990, 996, 3437, 3441, 3443, 3449, 3495, 3514], "ζ = 3/2": [79, 87, 95, 111, 121, 125, 129, 136, 140, 147, 157, 170, 172, 174, 177, 182, 234, 262, 303, 320, 325, 332, 359, 367, 376, 399, 424, 429, 457, 460, 471, 474, 479, 484, 501, 505, 766, 799, 812, 820, 827, 895, 937, 944, 974, 979, 988, 995, 3438, 3442, 3444, 3449, 3497, 3499]}, "(ζ, ζ, 0)": {"ζ = 0": [0, 0, 0, 106, 106, 113, 122, 123, 124, 130, 143, 155, 179, 190, 194, 227, 228, 284, 284, 288, 315, 356, 368, 371, 372, 397, 403, 441, 462, 465, 468, 486, 490, 507, 509, 509, 765, 765, 799, 817, 820, 918, 919, 958, 979, 983, 989, 995, 3436, 3439, 3440, 3480, 3481, 3491], "ζ = 1/3*": [61, 96, 97, 105, 108, 116, 135, 140, 143, 143, 150, 150, 169, 169, 182, 209, 221, 270, 299, 309, 326, 344, 361, 377, 378, 387, 419, 440, 443, 466, 474, 480, 480, 485, 503, 503, 775, 787, 801, 820, 830, 895, 936, 951, 967, 984, 991, 994, 3437, 3437, 3444, 3457, 3495, 3495], "ζ = 1/2": [79, 87, 95, 111, 121, 125, 130, 137, 138, 146, 158, 169, 172, 174, 177, 182, 234, 264, 303, 320, 325, 332, 358, 369, 376, 398, 424, 427, 455, 462, 471, 474, 475, 485, 500, 505, 767, 799, 811, 823, 825, 895, 935, 948, 977, 982, 983, 994, 3439, 3442, 3445, 3447, 3498, 3499]}, "(0, 0, ζ)": {"ζ = 0": [0, 0, 0, 106, 106, 113, 114, 122, 123, 124, 143, 179, 190, 190, 193, 226, 227, 284, 284, 288, 315, 356, 361, 371, 372, 403, 430, 441, 462, 464, 468, 469, 490, 492, 508, 510, 765, 766, 817, 820, 836, 918, 919, 958, 979, 982, 989, 990, 3436, 3437, 3440, 3440, 3490, 3526], "ζ = 3/4*": [53, 55, 97, 108, 109, 118, 127, 127, 135, 135, 155, 177, 177, 190, 196, 213, 213, 286, 296, 297, 298, 348, 352, 383, 384, 389, 435, 440, 458, 459, 461, 464, 487, 489, 499, 509, 774, 775, 815, 818, 835, 918, 924, 953, 974, 977, 989, 993, 3437, 3438, 3443, 3443, 3494, 3526], "ζ = 3/2": [76, 76, 115, 122, 122, 136, 136, 145, 146, 148, 163, 163, 174, 190, 195, 196, 211, 246, 306, 312, 314, 336, 337, 375, 401, 402, 430, 444, 445, 448, 458, 461, 484, 486, 490, 508, 788, 788, 809, 812, 833, 919, 933, 944, 971, 972, 988, 993, 3439, 3440, 3443, 3444, 3498, 3526]}}, "density_of_states": {"bin_width_cm-1": 200, "percent_of_modes": [28, 20, 19, 4, 18, 0, 0, 0, 0, 0, 0, 0, 0, 0, 0, 0, 0, 11]}, "mean_frequency_cm-1": 771, "mean_frequency_by_element_cm-1": {"Cu": 195, "Ni": 221, "O": 465, "H": 1663, "Cl": 150}, "debye_temperature_of_the_mean_frequency_K": 1479, "widest_gap_cm-1": 2437, "branch_groups": [{"branches": 36, "range_cm-1": [0, 511], "kinetic_energy_percent": {"O": 47, "Cu": 25, "Cl": 17}}, {"branches": 5, "range_cm-1": [765, 838], "kinetic_energy_percent": {"H": 94}}, {"branches": 3, "range_cm-1": [894, 958], "kinetic_energy_percent": {"H": 92}}, {"branches": 4, "range_cm-1": [965, 998], "kinetic_energy_percent": {"H": 92}}, {"branches": 6, "range_cm-1": [3435, 3526], "kinetic_energy_percent": {"H": 94}}], "zero_point_energy_meV_per_atom": 143.4, "vibrational_free_energy_meV_per_atom": {"50 K": 143, "100 K": 142, "200 K": 134, "298 K": 120, "600 K": 48, "1000 K": -94}, "vibrational_entropy_J_per_K_mol_atoms": {"50 K": 1.2, "100 K": 4.3, "200 K": 10.8, "298 K": 16.3, "600 K": 28.7, "1000 K": 39.3}, "isochoric_heat_capacity_J_per_K_mol_atoms": {"50 K": 2.7, "100 K": 6.7, "200 K": 12.1, "298 K": 15.4, "600 K": 19.7, "1000 K": 21.7}, "isochoric_specific_heat_at_298_K_J_per_g_K": 0.656, "mean_on_site_force_constant_N_per_m": {"Cu": 204, "Ni": 211, "O": 399, "H": 253, "Cl": 55}, "rms_displacement_along_one_axis_at_298_K_Å": {"Cu": 0.094, "Ni": 0.086, "O": 0.095, "H": 0.155, "Cl": 0.116}, "rms_displacement_along_one_axis_at_0_K_Å": {"Cu": 0.044, "Ni": 0.042, "O": 0.057, "H": 0.13, "Cl": 0.059}, "rms_displacement_by_axis_at_298_K_Å": {"Cu": {"c": 0.102, "perpendicular to c": 0.09}, "Ni": {"c": 0.079, "perpendicular to c": 0.089}, "O": {"c": 0.101, "perpendicular to c": 0.092}, "H": {"c": 0.17, "perpendicular to c": 0.146}, "Cl": {"c": 0.106, "perpendicular to c": 0.121}}}, "structure": {"cell": {"a": 6.879, "c": 13.688}, "sites": [["Cu", "9d", 0.5, 0, 0.5], ["Ni", "3a", 0, 0, 0], ["O", "18h", 0.1254, 0.8746, 0.1057], ["H", "18h", 0.1332, 0.8668, 0.5905], ["Cl", "6c", 0, 0, 0.3121]], "relaxed_in": "r²SCAN+U (U = 2.4 eV on Ni)", "starting_structure": "a calculated one from the Materials Project"}, "ground_state": {"method": "r²SCAN+U", "program": "dft", "energy_above_hull_meV_per_atom": 0, "magnetic_order": "antiferromagnetic", "kind_of_order_is_decided_in_this_method": false}, "notes_on_the_results": {"notes": ["The zone's boundary is listed only where a wave doubles the cell. The softest mode there has 43% of its kinetic energy on Cu, 24% on O, 17% on Ni and 15% on Cl.", "The forces are those of its calculated antiferromagnetic order at 0 K.", "The remaining notes are on the crystal's structure and ground state.", "The magnetic order is undecided, since the lowest states are too close to rank with confidence.", "A non-collinear magnetic order, of which none was calculated, is likely to be lower.", "In its magnetic order, a distortion shifts atoms by up to 0.02 Å, which is averaged out in the structure that is given.", "The crystal has moments on Cu, which has no U, and in our tests on such compounds the gap in r²SCAN+U was typically a third of HSE06's."]}, "run_times": {"this_property": ["r²SCAN+U single point, 247 runs (spin-polarised): from 24 s (36 atoms, 72 k-points) to 92 s (72 atoms, 36 k-points) on 16 vCPUs, summing to 3.8 h.", "PBEsol+U single point, 2 runs (36 atoms, 24 k-points, spin-polarised): 19 to 26 s each on 4 vCPUs (AMD EPYC).", "PBEsol+U single point (36 atoms, 96 k-points, spin-polarised): 28 s on 16 vCPUs (AMD EPYC).", "PBEsol+U search for the lowest filling of the orbitals (36 atoms, 12 k-points, spin-polarised, light settings): 59 s on 4 vCPUs (AMD EPYC).", "PBEsol+U relaxation (36 atoms, 24 k-points, spin-polarised, 6 steps): 19 s on 16 vCPUs (AMD EPYC).", "PBEsol+U single point with band energies, 2 runs (36 atoms, 96 k-points, spin-polarised): 42 s (bands at 34 k-points) and 63 s (bands at 86 k-points) on 16 vCPUs.", "PBEsol+U DFPT permittivity and Born charges with their ground state (36 atoms, 40 k-points, further k-points of its own for the field's response, spin-polarised): 54 s on 16 vCPUs (AMD EPYC).", "phonopy, phonon spectrum and thermal properties from given force constants (18 atoms): 5 s on 4 vCPUs (AMD EPYC).", "phonopy, phonon density of states from given force constants (18 atoms): 3 s on 4 vCPUs (AMD EPYC).", "phonopy, phonon dispersion from given force constants (18 atoms): 2 s on 4 vCPUs (AMD EPYC).", "Together these used 62 vCPU-hours."]}}